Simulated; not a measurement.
{"molecule": "Ir(OH)", "what": "How hydroxoiridium ionises, takes up an electron and breaks into ions, in the gas", "formula": "HIrO", "ligands": {"OH": "hydroxo"}, "about": "Each species is calculated as one molecule in vacuum, in its lowest form found. Molecules are chosen to fill series, and some have never been made.", "series": ["The ions of M(OH), in the gas", "The ions of IrX, in the gas", "The ions of IrOₙ(OH), in the gas", "The ions of IrFₙ(OH), in the gas", "The ions of IrClₙ(OH), in the gas", "The ions of Ir(OH)ₙ, in the gas", "Ions by the loss of OH from M(OH), in the gas", "Ions by the loss of X from IrX, in the gas", "Ions by the loss of OH from IrOₙ(OH), in the gas", "Ions by the loss of OH from IrFₙ(OH), in the gas", "Ions by the loss of OH from IrClₙ(OH), in the gas", "Ions by the loss of OH from Ir(OH)ₙ, in the gas"], "method": {"program": "PySCF 2.15.1, with density fitting. Our own code converges most of its orbitals, by direct minimisation, moves the atoms, and does some of its sums in a faster order.", "structures": "Relaxed in ωB97X-D3(BJ) and def2-TZVP (def2-SVP on C and H past 12 atoms), with core potentials beyond Kr, and with diffuse s and p functions for an anion. Differences of its forces gave the harmonic vibrations. Hirshfeld's charges and spins rest on spherical, spin-restricted Hartree–Fock atoms in their ground configurations, with fractional fillings.", "search": "A neutral's shapes, conformers and spins were searched with the learned potential OrbMol-v2, and then with DFT. Each ion was relaxed in its likely spins, first in def2-SVP, from the neutral's structure, from forms that the potential proposed and, with up to 8 atoms, from stretched and bent ones. It's the lowest form that any start reached, even if its bonds changed. Other isomers weren't searched for, and may lie lower.", "energies": "Differences of single points on those structures, with all electrons and scalar relativity (X2C), in x2c-TZVPPall with diffuse s, p and d functions (on H, x2c-TZVPall with a diffuse s). Each electronic state is the lowest found in ωB97X-D3(BJ), and the other methods start from it. Open shells are unrestricted, and so is a singlet where that was found to lower it. The main method is ωB97M-V, whose VV10 term is added after convergence, and B2GP-PLYP is a double hybrid. Each species has the spin that is lowest in ωB97M-V, unless all three other functionals put another lower. PBE0, and r²SCAN more so, tend to spread a hole or an extra electron too widely, which makes such ions too stable. An anion counts only if it holds its electron, in ωB97M-V and at its own structure, since the energy of one that doesn't depends on the basis.", "CCSD(T)": "On BHandHLYP's determinant of the same state, in x2c-QZVPPall with diffuse s to f functions (on H, x2c-TZVPPall with diffuse s and p). The empty orbitals are cut to the natural ones with fillings over about 10⁻⁴, and MP2 adds the rest. The valence is correlated, with the outer core of groups 1 to 12 and the filled d shell of groups 13 and 14. It isn't extrapolated to a complete basis.", "shared_terms": "Every method's value includes the same spin–orbit shift, from two-component X2C with Boettger's screening, in a split-valence basis, with 30% exact and 70% non-collinear Slater exchange, whose spin part is scaled where a transition metal's spin would otherwise change. In tests that scaling itself lowered a state by up to 0.14 eV (2% of an ionisation energy), and which states had it isn't recorded. The shift can also miss much of a degenerate level's lowering, which matters most in small radicals of heavy metals. Adiabatic values and thresholds are for 0 K, with the same unscaled zero-point energies. Vertical ones have none. An affinity is positive where the anion lies below the neutral.", "neutrals_whose_search_was_refined_in_PBE0-D3(BJ)_in_dft": ["OH"]}, "checks_against_measurements": ["On 24 measured vertical ionisation energies of transition metals' compounds (d⁰ and d¹⁰ halides and oxides, metallocenes and two carbonyls), ωB97M-V is off by a mean of 0.22 eV (2.3%), which passes the limit of 5% that was set beforehand, as do its trends. It had no case like this one, so this counts as unchecked.", "On 23 measured adiabatic ionisation energies of transition metals' compounds (small oxides, carbonyls, Cp compounds and three monofluorides), ωB97M-V is off by a mean of 0.22 eV (2.9%), which passes the limit of 5% that was set beforehand, as do its trends. It had no case like this one, so this counts as unchecked.", "On 36 measured adiabatic electron affinities of transition metals' compounds (mostly oxides and carbonyls, with only two halides), ωB97M-V is off by a mean of 0.20 eV (9.8%), which passes the limit of 12% that was set beforehand, as do its trends. It had no case like this one, so this counts as unchecked.", "On 14 measured vertical detachment energies (two thirds of them of metal halides' closed-shell anions), ωB97M-V is off by a mean of 0.13 eV (2.7%), but that is too few to judge. It gave no value for 1 more. Its mean signed error is -2.0%, and its largest is 0.22 eV. Its differences between related molecules are 17% off, and 5 of the 5 that are clearly not zero have the right sign. The other methods' mean errors are PBE0-D3(BJ) 11.1% on 14, r²SCAN-D4 15.0% on 14, B2GP-PLYP-D3(BJ) 5.4% on 14, CCSD(T) 1.2% on 14.", "On 16 measured thresholds of dissociative ionisation (of halomethanes, three hydrides and three carbonyls), ωB97M-V is off by a mean of 0.25 eV (2.1%), which passes the limit of 3% that was set beforehand, as do its trends. It had no case like this one, so this counts as unchecked.", "Vertical affinities and the other thresholds have no check of their own."], "check_of_the_search": "120 of these molecules, of up to 25 atoms, were drawn at random and calculated again from other starts, with twice the search. Of 63 main-group ones, 59 kept their ionisation energies and adiabatic affinity within 0.05 eV (about 0.5% of an ionisation energy), and in 1 a value changed by over 0.2 eV or only one search found the ion. Of 57 with a transition metal, 54 kept their ionisation energies and adiabatic affinity within 0.05 eV (about 0.5% of an ionisation energy), and in none a value changed by over 0.2 eV or only one search found the ion.", "check_in_a_second_code": "Psi4 1.11 repeated ωB97M-V's single points for 56 small molecules drawn at random, from its own first guess and with no search for the electronic state. Of 99 adiabatic ionisation energies and affinities, 88 agree within 0.02 eV (about 0.2% of an ionisation energy, or 1% of an affinity), and 9 differ by over 0.1 eV. In 8 of those Psi4's total energies are the higher, as they would be if it stopped in a higher state. The median difference is 0.3 meV. ", "doubts": ["Some of these results are doubtful; see the notes after them."], "ionisation": {"vertical_ionisation_energy": {"eV": {"ωB97M-V": 8.76, "PBE0-D3(BJ)": 8.69, "r²SCAN-D4": 8.77, "B2GP-PLYP-D3(BJ)": 8.77, "CCSD(T)": 8.78}, "agreement": "They agree on its sign, and span 0.09 eV (1% of ωB97M-V's).", "of_which_eV": {"spin–orbit": 0.09}}, "adiabatic_ionisation_energy": {"eV": {"ωB97M-V": 8.7, "PBE0-D3(BJ)": 8.64, "r²SCAN-D4": 8.73, "B2GP-PLYP-D3(BJ)": 8.73, "CCSD(T)": 8.76}, "agreement": "They agree on its sign, and span 0.12 eV (1% of ωB97M-V's).", "of_which_eV": {"zero-point": 0.0, "spin–orbit": 0.08}}, "the_ion's_relaxation_from_the_neutral's_structure_in_ωB97M-V_eV": -0.05, "the_orbital_that_is_emptied_in_ωB97M-V": {"percent_on": {"Ir 5d": 100}, "rms_radius_Å": 1.0, "without_that_electron_it_is_a": "quartet"}}, "attachment": {"vertical_electron_affinity": {"eV": {"ωB97M-V": 1.16, "PBE0-D3(BJ)": 1.26, "r²SCAN-D4": 1.33, "B2GP-PLYP-D3(BJ)": 1.2, "CCSD(T)": 1.35}, "agreement": "They agree on its sign, and span 0.19 eV (16% of ωB97M-V's).", "of_which_eV": {"spin–orbit": -0.07}}, "adiabatic_electron_affinity": {"eV": {"ωB97M-V": 1.16, "PBE0-D3(BJ)": 1.23, "r²SCAN-D4": 1.31, "B2GP-PLYP-D3(BJ)": 1.24, "CCSD(T)": 1.38}, "agreement": "They agree on its sign, and span 0.22 eV (19% of ωB97M-V's).", "of_which_eV": {"zero-point": 0.03, "spin–orbit": -0.18}}, "anion's_vertical_detachment_energy": {"eV": {"ωB97M-V": 1.29, "PBE0-D3(BJ)": 1.4, "r²SCAN-D4": 1.46, "B2GP-PLYP-D3(BJ)": 1.41, "CCSD(T)": 1.51}, "agreement": "They agree on its sign, and span 0.22 eV (17% of ωB97M-V's).", "of_which_eV": {"spin–orbit": -0.28}}, "the_ion's_relaxation_from_the_neutral's_structure_in_ωB97M-V_eV": -0.08, "the_extra_electron's_orbital_in_the_relaxed_anion_in_ωB97M-V": {"percent_on": {"Ir 6s": 42, "Ir 5d": 21, "O 2p": 16, "beyond the free atoms' filled and partly filled shells": 19}, "rms_radius_Å": 2.0, "without_that_electron_it_is_a": "triplet"}}, "breaking": {"a_threshold_is": "The least energy that an electron has to bring, for two parts at rest in their lowest forms. An ion can appear later than that, since no barrier or rate of breaking is calculated, and attachment happens only at the molecule's resonances, which aren't calculated either. A negative threshold means that the step gives out energy. To break a bond into neutrals or an ion pair, an electron usually has to excite the molecule first, which can take several eV more than the energy given. Only the breaks that are listed were calculated, and another, such as one within a ligand or the loss of H2 or HX, may need less.", "breaks": [{"parts": [{"species": "Ir", "name": "iridium atom", "spins": {"Ir": "quartet", "Ir⁺": "quintet", "Ir⁻": "triplet"}, "in_ωB97M-V_eV": {"adiabatic ionisation energy": 8.86, "adiabatic electron affinity": 1.39}}, {"species": "OH", "name": "hydroxyl radical", "spins": {"OH": "doublet", "OH⁺": "triplet", "OH⁻": "singlet"}, "in_ωB97M-V_eV": {"adiabatic ionisation energy": 12.98, "adiabatic electron affinity": 1.7}}], "thresholds": [{"bond dissociation energy at 0 K": "Ir(OH) → Ir + OH", "eV": {"ωB97M-V": 3.36, "PBE0-D3(BJ)": 3.22, "r²SCAN-D4": 3.5, "B2GP-PLYP-D3(BJ)": 3.31, "CCSD(T)": 3.35}, "agreement": "They agree on its sign, and span 0.28 eV (8% of ωB97M-V's).", "of_which_eV": {"zero-point": -0.11, "spin–orbit": -0.03}}, {"dissociative ionisation": "e⁻ + Ir(OH) → Ir⁺ + OH + 2 e⁻", "eV": {"ωB97M-V": 12.22, "PBE0-D3(BJ)": 12.08, "r²SCAN-D4": 12.34, "B2GP-PLYP-D3(BJ)": 12.12, "CCSD(T)": 12.02}, "agreement": "They agree on its sign, and span 0.32 eV (3% of ωB97M-V's).", "of_which_eV": {"zero-point": -0.11, "spin–orbit": 0.03}, "dissociation_energy_of_Ir(OH)⁺_into_these_in_ωB97M-V_eV": 3.52}, {"dissociative ionisation": "e⁻ + Ir(OH) → Ir + OH⁺ + 2 e⁻", "eV": {"ωB97M-V": 16.34, "PBE0-D3(BJ)": 16.17, "r²SCAN-D4": 16.49, "B2GP-PLYP-D3(BJ)": 16.24, "CCSD(T)": 16.28}, "agreement": "They agree on its sign, and span 0.32 eV (2% of ωB97M-V's).", "of_which_eV": {"zero-point": -0.15, "spin–orbit": -0.03}, "dissociation_energy_of_Ir(OH)⁺_into_these_in_ωB97M-V_eV": 7.63}, {"dissociative attachment": "e⁻ + Ir(OH) → Ir⁻ + OH", "eV": {"ωB97M-V": 1.96, "PBE0-D3(BJ)": 1.81, "r²SCAN-D4": 1.91, "B2GP-PLYP-D3(BJ)": 1.81, "CCSD(T)": 1.7}, "agreement": "They agree on its sign, and span 0.26 eV (13% of ωB97M-V's).", "of_which_eV": {"zero-point": -0.11, "spin–orbit": 0.2}, "dissociation_energy_of_Ir(OH)⁻_into_these_in_ωB97M-V_eV": 3.13}, {"dissociative attachment": "e⁻ + Ir(OH) → Ir + OH⁻", "eV": {"ωB97M-V": 1.65, "PBE0-D3(BJ)": 1.64, "r²SCAN-D4": 1.88, "B2GP-PLYP-D3(BJ)": 1.57, "CCSD(T)": 1.58}, "agreement": "They agree on its sign, and span 0.31 eV (19% of ωB97M-V's).", "of_which_eV": {"zero-point": -0.1, "spin–orbit": -0.03}, "dissociation_energy_of_Ir(OH)⁻_into_these_in_ωB97M-V_eV": 2.82}, {"ion pair": "e⁻ + Ir(OH) → Ir⁺ + OH⁻ + e⁻", "eV": {"ωB97M-V": 10.52, "PBE0-D3(BJ)": 10.5, "r²SCAN-D4": 10.72, "B2GP-PLYP-D3(BJ)": 10.38, "CCSD(T)": 10.25}, "agreement": "They agree on its sign, and span 0.47 eV (4% of ωB97M-V's).", "of_which_eV": {"zero-point": -0.1, "spin–orbit": 0.03}}]}], "notes": ["In ωB97M-V the lowest dissociative ionisation here is e⁻ + Ir(OH) → Ir⁺ + OH + 2 e⁻, at 12.22 eV. It's the lowest in the other methods too.", "In ωB97M-V the lowest dissociative attachment here is e⁻ + Ir(OH) → Ir + OH⁻, at 1.65 eV. It's the lowest in the other methods too."]}, "structures": [{"species": "Ir(OH)", "spin": "triplet", "⟨S²⟩_in_ωB97M-V": 2.01, "spins_relaxed": ["singlet", "triplet", "quintet"], "electronic_energies_of_other_low_spins_over_this_one_eV": {"singlet": {"ωB97M-V": 0.32, "PBE0-D3(BJ)": 0.27, "r²SCAN-D4": 0.26, "B2GP-PLYP-D3(BJ)": 0.33, "note": "This is a mixture of spins (⟨S²⟩ is 1.01 in ωB97M-V), so the pure singlet's gap may differ much. It's probably about twice as large."}}, "starts_relaxed": {"by the learned potential": 30, "by DFT": 15}, "in_ωB97X-D3(BJ)": {"parts": [{"part": "Ir", "count": 1, "Hirshfeld_charge_e": 0.12, "Hirshfeld_spin": 1.84}, {"part": "OH", "count": 1, "distances_Å": {"Ir–O": 1.865}, "Hirshfeld_charge_e": -0.12, "Hirshfeld_spin": 0.16}], "zero_point_energy_eV": 0.337, "harmonic_wavenumbers_cm⁻¹": "690 956 3795", "atoms_Å": "Ir 0.000 0.000 0.000; O -0.889 1.008 -1.292; H -0.276 1.619 -1.723"}}, {"species": "Ir(OH)⁺", "spin": "quartet", "⟨S²⟩_in_ωB97M-V": 3.76, "spins_relaxed": ["doublet", "quartet", "sextet"], "electronic_energies_of_other_low_spins_over_this_one_eV": {"doublet": {"ωB97M-V": 0.28, "PBE0-D3(BJ)": 0.32, "r²SCAN-D4": 0.35, "B2GP-PLYP-D3(BJ)": 0.34, "note": "This is a mixture of spins (⟨S²⟩ is 1.54 in ωB97M-V), so the pure doublet's gap may differ much."}}, "starts_relaxed": {"by the learned potential": 32, "by DFT": 11}, "in_ωB97X-D3(BJ)": {"parts": [{"part": "Ir", "count": 1, "Hirshfeld_charge_e": 0.92, "Hirshfeld_spin": 2.62}, {"part": "OH", "count": 1, "distances_Å": {"Ir–O": 1.832}, "Hirshfeld_charge_e": 0.08, "Hirshfeld_spin": 0.38}], "zero_point_energy_eV": 0.333, "harmonic_wavenumbers_cm⁻¹": "751 903 3720", "atoms_Å": "Ir 0.000 0.000 0.000; O 0.655 -0.293 1.686; H 1.284 -1.024 1.821"}}, {"species": "Ir(OH)⁻", "spin": "quartet", "⟨S²⟩_in_ωB97M-V": 3.76, "spins_relaxed": ["doublet", "quartet"], "electronic_energies_of_other_low_spins_over_this_one_eV": {"doublet": {"ωB97M-V": 0.02, "PBE0-D3(BJ)": 0.07, "r²SCAN-D4": 0.11, "B2GP-PLYP-D3(BJ)": 0.09}}, "starts_relaxed": {"by the learned potential": 28, "by DFT": 10}, "in_ωB97X-D3(BJ)": {"parts": [{"part": "Ir", "count": 1, "Hirshfeld_charge_e": -0.62, "Hirshfeld_spin": 2.78}, {"part": "OH", "count": 1, "distances_Å": {"Ir–O": 2.015}, "Hirshfeld_charge_e": -0.38, "Hirshfeld_spin": 0.22}], "zero_point_energy_eV": 0.309, "harmonic_wavenumbers_cm⁻¹": "474 696 3811", "atoms_Å": "Ir 0.000 0.000 0.000; O -1.005 1.063 -1.385; H -0.383 1.671 -1.801"}}], "notes_on_the_results": {"doubts": ["The doublet of Ir(OH)⁻ lies too close to its quartet to be sure of its spin.", "The methods disagree on the spin of Ir⁺: the triplet is lower in ωB97M-V, by up to 0.13 eV. The relaxed Ir⁺ is taken as the quintet in every method.", "The lowest state of Ir(OH)⁺ at the neutral's structure differs from the neutral's by more than one electron's orbital, so a spectrum's first strong band may be another's.", "In the reference determinant of B2GP-PLYP-D3(BJ), Ir(OH)⁻ at the neutral's structure is a mixture of spins (⟨S²⟩ is 0.97, against 0.75 for a pure doublet), which makes B2GP-PLYP-D3(BJ) less sure.", "The lowest state of Ir(OH)⁻ at the neutral's structure differs from the neutral's by more than one electron's orbital, so a spectrum's first strong band may be another's.", "The lowest state of Ir(OH) at the anion's structure differs from the anion's by more than one electron's orbital, so a spectrum's first strong band may be another's."]}, "run_times": ["search over shapes, conformers and spins, with the learned potential OrbMol-v2 (3 atoms): 12 s on 4 vCPUs (AMD EPYC).", "ωB97X-D3(BJ) relaxations of a neutral species, with its vibrations, and its single points in four functionals and with spin–orbit coupling, and its ions at that structure, its Hartree–Fock orbitals and its dipole in small fields, in PySCF, 3 runs (1 to 3 atoms): 21 to 732 s each on 4 vCPUs (AMD EPYC).", "CCSD(T) in a quadruple-zeta basis, in PySCF, 3 runs (3 atoms): 86 to 270 s each on 8 vCPUs (AMD EPYC, Intel Xeon).", "search over the ions' shapes, conformers and spins, with the learned potential OrbMol-v2 (3 atoms): 17 s on 4 vCPUs (AMD EPYC).", "ωB97X-D3(BJ) relaxations of a cation, with its vibrations, and its single points in four functionals and with spin–orbit coupling, in PySCF, 3 runs (1 to 3 atoms): 16 to 255 s each on 4 vCPUs (AMD EPYC).", "ωB97X-D3(BJ) relaxations of an anion, with its vibrations, and its single points in four functionals and with spin–orbit coupling, in PySCF, 3 runs (1 to 3 atoms): 16 to 398 s each on 4 vCPUs (AMD EPYC, Intel Xeon).", "CCSD(T) in a quadruple-zeta basis, in PySCF, 6 runs (1 to 2 atoms): 8 to 87 s each on 4 vCPUs (AMD EPYC)."]}